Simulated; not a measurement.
{"material": "amorphous Ti₀.₆Al₀.₄O₁.₈ on SiGe", "family": "amorphous insulators on silicon, germanium and other cubic channels", "design": {"channel": "SiGe", "host": "Ti", "guest": "Al", "share": 0.4, "nitrogen": 0}, "what": "one cell of amorphous Ti₀.₆Al₀.₄O₁.₈", "formula": "Al16Ti24O72", "method": "Quenched from the melt with the learned potential PET-MAD, which also gave the vibrations, and relaxed with its cell in r²SCAN (our DFT code). The gap with vibrations is from one snapshot, so its difference from the gap at rest is noisy. A gap is at Γ. It passes over one filled level for every 20 anions, and up to as many empty ones that are spread over fewer than ten atoms. The optical permittivity is from r²SCAN in VASP.", "check_against_measurements": {"summary": "This method failed its check, against internal photoemission from one group on 12 channels and photoemission from seven groups on silicon. Between channels, a change in the insulator's conduction edge over the channel's valence edge was 0.68 eV off (root mean square), where 0.5 was allowed and predicting no change gives 0.70. A change of insulator was 0.69 eV off for electrons, against 0.64, and 0.87 for holes, against 0.92. Without silica, both were about twice as far off as predicting no change. Against internal photoemission, the conduction edges of insulators other than silica lay 0.5 eV too low on silicon, on average, and 0.5 eV too high on germanium. Barriers for holes were 0.7 eV too high on average, and Al₂O₃'s and HfO₂'s on silicon 0.9 to 2.3 eV too high. Nine of the alloy channels weren't compared, SiGe among them. The channel's gap, which the barrier for electrons subtracts, is unchecked, as are the density, the permittivity and the bonds.", "properties": {}}, "caveats": ["By our own rule, a cell is partly crystallised if its cations' strongest Bragg peak is over half a perfect crystal's. Glassy ones have 0.15 to 0.4 of it, and some lie between.", "The hybrid's gaps of these glasses can miss those of real films by about 2 eV either way. Silica's is 9.9 eV against a measured 8.9 (Afanas'ev and Stesmans, 2000)."], "quench_ps": 13.8, "partly_crystallised": false, "density_g_cm3": 3.337, "optical_permittivity_zz": 4.101, "gap_ev": {"r2scan": 3.328, "hse06": 4.432, "dielectric_dependent_pbe0": 5.105, "dielectric_dependent_pbe0_with_vibrations": 4.868}, "cations": {"Al": {"anions_around": 4.562, "median_bond_angstrom": 1.795}, "Ti": {"anions_around": 5.583, "median_bond_angstrom": 1.934}}, "largest_force_left_ev_angstrom": 0.035, "structure_from_learned_potential": {"lattice_angstrom": [[11.179, 0.0, 0.0], [0.0, 11.179, 0.0], [0.0, 0.0, 11.179]], "sites_fractional": [["Al", 0.2628, 0.5384, 0.786], ["O", 0.5111, 0.3856, 0.0648], ["Ti", 0.8115, 0.5962, 0.0769], ["O", 0.5409, 0.2487, 0.8647], ["Ti", 0.7263, 0.3713, 0.4192], ["Al", 0.3804, 0.6777, 0.5708], ["Al", 0.9304, 0.4709, 0.6035], ["O", 0.7186, 0.2008, 0.0461], ["O", 0.594, 0.1561, 0.6664], ["O", 0.8076, 0.2972, 0.3005], ["O", 0.4289, 0.1398, 0.4818], ["Ti", 0.2904, 0.056, 0.3984], ["Ti", 0.4688, 0.2934, 0.5817], ["O", 0.3979, 0.0348, 0.7809], ["O", 0.9219, 0.2894, 0.9778], ["O", 0.9485, 0.781, 0.9015], ["O", 0.5523, 0.9431, 0.6232], ["Ti", 0.5083, 0.2095, 0.3259], ["O", 0.3575, 0.9233, 0.0274], ["Al", 0.6145, 0.4492, 0.1635], ["O", 0.2093, 0.063, 0.1205], ["O", 0.3881, 0.9669, 0.284], ["Al", 0.044, 0.7699, 0.2003], ["Ti", 0.8867, 0.3186, 0.1577], ["O", 0.5927, 0.3884, 0.658], ["O", 0.4379, 0.8052, 0.8234], ["O", 0.1938, 0.4352, 0.3282], ["O", 0.1498, 0.294, 0.5367], ["O", 0.0483, 0.7829, 0.5144], ["O", 0.9632, 0.0455, 0.4622], ["Ti", 0.6668, 0.7027, 0.4268], ["Ti", 0.1418, 0.3121, 0.7168], ["O", 0.0326, 0.1785, 0.6708], ["O", 0.1857, 0.9391, 0.8556], ["O", 0.5454, 0.1287, 0.1794], ["Ti", 0.959, 0.0502, 0.2936], ["Al", 0.5963, 0.0776, 0.526], ["O", 0.7367, 0.7372, 0.0164], ["Ti", 0.0516, 0.6655, 0.9519], ["O", 0.6483, 0.6007, 0.1687], ["O", 0.5951, 0.0437, 0.3728], ["O", 0.2106, 0.0565, 0.5597], ["Ti", 0.554, 0.2365, 0.0276], ["Al", 0.9037, 0.4045, 0.8717], ["O", 0.7628, 0.4316, 0.1026], ["O", 0.0291, 0.9426, 0.6626], ["Al", 0.1054, 0.6528, 0.4542], ["Ti", 0.6877, 0.5137, 0.7223], ["Ti", 0.8399, 0.1369, 0.9507], ["Ti", 0.6513, 0.9736, 0.2406], ["O", 0.2583, 0.6176, 0.4895], ["Al", 0.169, 0.199, 0.2027], ["O", 0.2182, 0.9061, 0.4036], ["O", 0.318, 0.8261, 0.6099], ["Ti", 0.3729, 0.1754, 0.8355], ["Ti", 0.2558, 0.4383, 0.0125], ["Al", 0.4959, 0.8698, 0.9584], ["O", 0.7533, 0.0268, 0.5655], ["Ti", 0.1948, 0.9342, 0.0102], ["O", 0.6125, 0.6106, 0.8179], ["O", 0.3871, 0.6096, 0.7126], ["O", 0.4005, 0.1615, 0.0053], ["O", 0.7059, 0.5433, 0.4125], ["O", 0.1904, 0.4025, 0.8717], ["O", 0.3435, 0.1841, 0.2695], ["O", 0.7612, 0.1438, 0.8081], ["O", 0.1256, 0.7915, 0.0637], ["O", 0.8031, 0.0206, 0.2516], ["O", 0.0177, 0.9133, 0.2474], ["O", 0.9786, 0.436, 0.1972], ["O", 0.8201, 0.9766, 0.0029], ["O", 0.1009, 0.6589, 0.2955], ["O", 0.6136, 0.2471, 0.4658], ["O", 0.2113, 0.4568, 0.6613], ["Ti", 0.1671, 0.889, 0.5555], ["O", 0.7542, 0.3882, 0.8175], ["O", 0.9923, 0.0728, 0.9036], ["Ti", 0.8032, 0.8519, 0.9099], ["Ti", 0.0822, 0.0559, 0.7786], ["O", 0.0398, 0.522, 0.5054], ["O", 0.202, 0.1803, 0.8174], ["O", 0.1413, 0.138, 0.3538], ["O", 0.7876, 0.7945, 0.4982], ["O", 0.8069, 0.8968, 0.7372], ["O", 0.9905, 0.4001, 0.7386], ["O", 0.3611, 0.5398, 0.9202], ["O", 0.1531, 0.5534, 0.0742], ["O", 0.388, 0.3891, 0.4842], ["O", 0.5255, 0.6956, 0.5049], ["O", 0.3657, 0.2799, 0.7023], ["Al", 0.11, 0.5145, 0.224], ["Ti", 0.6744, 0.002, 0.7327], ["O", 0.5738, 0.9121, 0.1005], ["O", 0.824, 0.5724, 0.6657], ["O", 0.2139, 0.3214, 0.1133], ["O", 0.927, 0.6784, 0.1455], ["Al", 0.6596, 0.2673, 0.7604], ["O", 0.9153, 0.5456, 0.947], ["Al", 0.6082, 0.7473, 0.1244], ["Al", 0.4216, 0.9013, 0.7032], ["Ti", 0.3868, 0.0466, 0.1485], ["Al", 0.4649, 0.6504, 0.8635], ["O", 0.8329, 0.3658, 0.5363], ["O", 0.1459, 0.641, 0.8329], ["O", 0.6249, 0.9292, 0.8701], ["O", 0.999, 0.1821, 0.1879], ["Al", 0.0821, 0.1484, 0.5173], ["O", 0.5, 0.7183, 0.0129], ["O", 0.5735, 0.3588, 0.2861], ["Ti", 0.225, 0.4364, 0.4849], ["Ti", 0.8723, 0.9164, 0.5725], ["O", 0.6466, 0.8028, 0.2808]]}, "structure_after_r2scan": {"lattice_angstrom": [[10.655, 0.018, -0.187], [0.018, 11.237, 0.068], [-0.187, 0.068, 11.36]], "sites_fractional": [["Al", 0.2684, 0.5288, 0.7894], ["O", 0.4717, 0.3888, 0.0723], ["Ti", 0.8213, 0.5772, 0.0796], ["O", 0.5501, 0.2605, 0.8739], ["Ti", 0.729, 0.378, 0.4159], ["Al", 0.3765, 0.6749, 0.5785], ["Al", 0.9298, 0.4711, 0.6063], ["O", 0.7369, 0.192, 0.0582], ["O", 0.5956, 0.1627, 0.6695], ["O", 0.8077, 0.2976, 0.2966], ["O", 0.4286, 0.1416, 0.4806], ["Ti", 0.2921, 0.0574, 0.394], ["Ti", 0.4669, 0.3003, 0.5787], ["O", 0.4121, 0.0382, 0.7906], ["O", 0.9349, 0.2846, 0.9733], ["O", 0.9532, 0.7777, 0.8931], ["O", 0.5467, 0.9486, 0.6272], ["Ti", 0.5106, 0.2136, 0.3265], ["O", 0.3531, 0.9394, 0.0216], ["Al", 0.5925, 0.4568, 0.1601], ["O", 0.2044, 0.0665, 0.1207], ["O", 0.4129, 0.9743, 0.2793], ["Al", 0.0562, 0.7742, 0.1897], ["Ti", 0.8627, 0.3092, 0.149], ["O", 0.5836, 0.3928, 0.6668], ["O", 0.4327, 0.8072, 0.8287], ["O", 0.1655, 0.4335, 0.3266], ["O", 0.1362, 0.2952, 0.5339], ["O", 0.0415, 0.7894, 0.4999], ["O", 0.9588, 0.0389, 0.4587], ["Ti", 0.6628, 0.7008, 0.4309], ["Ti", 0.152, 0.3059, 0.7131], ["O", 0.0336, 0.1699, 0.6697], ["O", 0.1973, 0.9325, 0.8402], ["O", 0.5496, 0.1392, 0.1808], ["Ti", 0.9538, 0.0438, 0.2911], ["Al", 0.593, 0.0808, 0.5328], ["O", 0.7469, 0.7336, 0.0274], ["Ti", 0.0559, 0.6615, 0.9526], ["O", 0.657, 0.5972, 0.1712], ["O", 0.6103, 0.0678, 0.3798], ["O", 0.2115, 0.0564, 0.5508], ["Ti", 0.5599, 0.2482, 0.0355], ["Al", 0.9155, 0.4006, 0.8708], ["O", 0.7278, 0.4129, 0.0808], ["O", 0.0335, 0.9372, 0.6596], ["Al", 0.0982, 0.6573, 0.4455], ["Ti", 0.6816, 0.5193, 0.7299], ["Ti", 0.8587, 0.1286, 0.9627], ["Ti", 0.6298, 0.9678, 0.2532], ["O", 0.2552, 0.6179, 0.488], ["Al", 0.1616, 0.1996, 0.2006], ["O", 0.2318, 0.9063, 0.3988], ["O", 0.3144, 0.8233, 0.6145], ["Ti", 0.3793, 0.1796, 0.8351], ["Ti", 0.2762, 0.43, 0.0187], ["Al", 0.4925, 0.8744, 0.9625], ["O", 0.7557, 0.0329, 0.5774], ["Ti", 0.1761, 0.9473, 0.9953], ["O", 0.6244, 0.6189, 0.8327], ["O", 0.393, 0.6076, 0.7176], ["O", 0.4087, 0.1687, 0.0062], ["O", 0.7108, 0.5454, 0.4119], ["O", 0.219, 0.3865, 0.8706], ["O", 0.3383, 0.1856, 0.2684], ["O", 0.7708, 0.1411, 0.8208], ["O", 0.137, 0.7996, 0.0563], ["O", 0.793, 0.0046, 0.2509], ["O", 0.0222, 0.9124, 0.2422], ["O", 0.9415, 0.457, 0.173], ["O", 0.8346, 0.9683, 0.005], ["O", 0.0998, 0.66, 0.2902], ["O", 0.6101, 0.2659, 0.4708], ["O", 0.2145, 0.4535, 0.6593], ["Ti", 0.1669, 0.8908, 0.546], ["O", 0.7601, 0.3893, 0.814], ["O", 0.0264, 0.0524, 0.9267], ["Ti", 0.8016, 0.8448, 0.9159], ["Ti", 0.0854, 0.0477, 0.7789], ["O", 0.0321, 0.5295, 0.5046], ["O", 0.2037, 0.171, 0.821], ["O", 0.1318, 0.1382, 0.35], ["O", 0.7801, 0.7977, 0.5014], ["O", 0.8077, 0.8938, 0.74], ["O", 0.9975, 0.3974, 0.7382], ["O", 0.3668, 0.5457, 0.9244], ["O", 0.1638, 0.5485, 0.0734], ["O", 0.38, 0.3931, 0.481], ["O", 0.5246, 0.6909, 0.5139], ["O", 0.3552, 0.2702, 0.6948], ["Al", 0.0933, 0.5175, 0.2118], ["Ti", 0.6773, 0.0035, 0.7391], ["O", 0.5801, 0.9166, 0.1022], ["O", 0.8176, 0.5711, 0.6612], ["O", 0.2038, 0.3219, 0.1134], ["O", 0.9496, 0.6751, 0.1215], ["Al", 0.6659, 0.2683, 0.7648], ["O", 0.9142, 0.5401, 0.9432], ["Al", 0.6164, 0.7473, 0.1284], ["Al", 0.4163, 0.9043, 0.7111], ["Ti", 0.3841, 0.0529, 0.1422], ["Al", 0.4675, 0.6566, 0.8707], ["O", 0.8395, 0.3613, 0.5338], ["O", 0.1431, 0.6251, 0.8326], ["O", 0.6279, 0.9263, 0.874], ["O", 0.9836, 0.1769, 0.1794], ["Al", 0.074, 0.1481, 0.5146], ["O", 0.4987, 0.7244, 0.0193], ["O", 0.5695, 0.3651, 0.283], ["Ti", 0.2076, 0.4385, 0.4814], ["Ti", 0.872, 0.9151, 0.5767], ["O", 0.6336, 0.7963, 0.2869]]}, "run_times": ["r²SCAN and HSE06 on the channel's crystal in our DFT code (8 atoms): 40 s on 16 vCPUs (AMD EPYC).", "melt, quench and vibrations of the glass with PET-MAD, 6 runs (112 atoms): 2,667 to 2,996 s each on 4 vCPUs (AMD EPYC).", "r²SCAN relaxation of the glass in our DFT code, 6 runs (112 atoms): 187 to 575 s each on 16 vCPUs (AMD EPYC, Intel Xeon).", "levels of the glass in our DFT code, once with HSE06 and twice with dielectric-dependent PBE0, 6 runs (112 atoms): 313 to 1,207 s each on 16 vCPUs (AMD EPYC, Intel Xeon).", "melt and quench of the insulator on the channel with PET-MAD, 10 runs (230 atoms): 1,176 to 1,997 s each on 16 vCPUs (AMD EPYC).", "r²SCAN relaxation of the stack in our DFT code, 10 runs (230 atoms): 217 to 369 s each on 16 vCPUs (AMD EPYC, Intel Xeon)."]}